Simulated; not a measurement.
{"formula": "Cu2SiSe3", "space_group": "Cc", "property": "point defect", "of": {"defect": "Si on Cu's site", "site": ["Cu", "4a", 0.0088, 0.2548, 0.5013]}, "method": {"name": "HSE06 supercell at one k-point, with the atoms held where r²SCAN left them after a search in PBEsol, and corrected for its size", "program": "VASP 6.6.1, with our DFT code for the band gap and the permittivities, and pydefect 0.10.1 for the correction", "known_error": "This sort of defect wasn't checked systematically, but donors' levels deeper than 0.1 eV were 0.3 eV from measured ones on average, and anion vacancies' 0.5 eV."}, "notes": ["The remaining notes are on the crystal's structure and ground state.", "r²SCAN puts Cu's and Ag's filled d levels too high, so such a compound's gap is typically 0.6 to 1.1 eV too narrow, and can close."], "caution": "Some of these results are doubtful; see the notes after them.", "structure": {"cell": {"a": 6.676, "b": 11.727, "c": 6.681, "beta": 108.48}, "sites": [["Cu", "4a", 0, 0.0867, 0], ["Cu", "4a", 0.0088, 0.2548, 0.5013], ["Si", "4a", 0.0262, 0.4151, 0.0227], ["Se", "4a", 0.3828, 0.4152, 0.1217], ["Se", "4a", 0.3876, 0.0786, 0.143], ["Se", "4a", 0.3875, 0.2418, 0.6251]], "relaxed_in": "r²SCAN", "starting_structure": "a calculated one from the Materials Project"}, "values": {"host_band_gap_eV": 1.4, "stable_charges": [3, 1, -1], "further_charges_may_be_stable": true, "transition_levels": [{"charges": "+3/+1", "above_valence_band_eV": 0.17, "below_conduction_band_eV": 1.23}, {"charges": "+1/-1", "above_valence_band_eV": 0.84, "below_conduction_band_eV": 0.56}]}, "ground_state": {"method": "r²SCAN", "program": "our DFT code", "energy_above_hull_meV_per_atom": 19, "magnetic_order": "none"}, "notes_on_the_results": {"notes": ["Charges from +3 to −1 were calculated, in a supercell of 48 atoms whose images lie 10.2 Å apart. There, at one mean-value k-point, away from Γ, VASP relaxed 19 defect structures with PBEsol, and then, with r²SCAN, the best at each charge that the defect held. A relaxation stops, often at its first step in the second functional, once it is predicted to gain under 4 meV more in the first or 8 meV in the second, and that gain is counted. One that runs out of steps may have up to 50 meV left. The size correction (after Kumagai and Oba) uses a static permittivity of 11.2 to 13.8 by axis. Of two sites it is on the one that is lowest at a charge of +3, by 0.05 eV in PBEsol. Its other charges were started only there, and on another site its levels may differ.", "VASP then ran HSE06 on five of the defect's structures and on the perfect cell, with the atoms held. Those are the states that were stable in r²SCAN or might become so, and the hybrid hasn't tested any other charge. The valence-band top is the perfect cell's highest level, moved by r²SCAN's step from its k-point to the true top, and the gap of 1.4 eV is HSE06's by our DFT code.", "As the Fermi level rises through the gap, the defect's charge goes from +3 to +1, then −1. (+3/+1) lies 0.17 eV above the valence-band top and 1.23 eV below the conduction-band bottom. It takes more than one electron at once, but there the charge +2 lies 0.02 eV higher, so near that a negative U isn't shown. (+1/−1) lies 0.84 eV above the valence-band top and 0.56 eV below the conduction-band bottom. It takes more than one electron at once, but there the charge 0 lies 0.06 eV higher, so near that a negative U isn't shown.", "Counting from the valence-band top, the study from r²SCAN's energies, in the same gap, has (+3/+1) at 0.23 eV; (+1/−1) at 0.87 eV.", "At a charge of +3, it has 4 Se at 2.33 to 2.43 Å, where Cu had 4 Se at 2.38 to 2.42 Å. At a charge of +1, it has 3 Se at 2.40 to 2.68 Å, 1 Cu at 2.48 Å and 2 Si at 2.64 to 2.76 Å, where Cu had 4 Se at 2.38 to 2.42 Å, and lies 1.7 Å off the site. At a charge of −1, it has 1 Si at 2.32 Å, 3 Se at 2.39 to 2.70 Å and 2 Cu at 2.51 Å, where Cu had 4 Se at 2.38 to 2.42 Å, and lies 2.1 Å off the site, and one Si atom has moved 1.1 Å towards the defect's site.", "That near the valence-band top, and at so high a charge, (+3/+1) may not lie in the gap at all, given the error of the correction for the cell's size.", "At a charge of −1 it has moved so far that it is really an interstitial beside a vacancy. Only the nearest neighbours are listed, so longer bonds may be left out."]}, "run_times": {"this_property": ["Our DFT code, r²SCAN single point (12 atoms, 36 k-points): 16 s on 4 vCPUs (AMD EPYC).", "Our DFT code, HSE06 single point with band energies (12 atoms, 4×4×4 k-mesh, bands at 1 k-point): 2.0 min on 16 vCPUs (AMD EPYC).", "Our DFT code, r²SCAN single point with band energies (12 atoms, 80 k-points, bands at 4 k-points): 26 s on 4 vCPUs (AMD EPYC).", "Our DFT code, r²SCAN DFPT Γ-point phonons, permittivity and Born charges with their ground state (12 atoms, 180 k-points, 180-point k-mesh for the density and further k-points of its own for the field's response): 3.1 min on 16 vCPUs (AMD EPYC).", "pydefect, finite-size charge corrections, 24 runs: 2 to 3 s each on 4 vCPUs (AMD EPYC), summing to 55 s.", "Its runs, timed or not, include those on the perfect crystal, and the semilocal search for the defect's structures."]}}